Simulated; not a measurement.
{"formula": "Ba2Au3In2", "space_group": "C2/m", "property": "Bader charges", "method": {"name": "r²SCAN, with Bader's analysis of the density", "program": "our DFT code", "known_error": "In our tests on over 100 crystals, our DFT code's and VASP's mean charges of an element differed by 0.01 e in the median, and by about 0.3 e at most, in perchlorates, where our DFT code's match a calculation with all the electrons."}, "notes": ["Sites are numbered by element in the order of the structure's list, and are given only where an element's atoms differ by 0.05 e or more.", "A Bader charge is not an oxidation state: in a salt it's usually smaller, and in an alloy it also counts how the atoms share the space.", "Our own script averages the atoms' charges, and gives any maximum of the density on a bond between two like atoms of a non-metal or metalloid to those atoms.", "Electrons between the atoms, as in an electride, count as an atom's unless the density has a maximum there.", "The values leave out spin–orbit coupling."], "structure": {"cell": {"a": 16.677, "b": 4.741, "c": 13.246, "beta": 124.61}, "sites": [["Ba", "4i", 0.1117, 0, 0.4546], ["Ba", "4i", 0.2265, 0, 0.8387], ["Au", "4i", 0.0975, 0, 0.9617], ["Au", "4i", 0.3438, 0, 0.6938], ["Au", "4i", 0.4395, 0, 0.3724], ["In", "4i", 0.1094, 0, 0.1776], ["In", "4i", 0.4498, 0, 0.1659]], "relaxed_in": "r²SCAN", "starting_structure": "a calculated one from the Alexandria database"}, "values": {"mean_charges_e": {"Ba": 1.32, "Au": -1.12, "In": 0.37}, "charges_of_unlike_sites_e": {"Au1": -1.15, "Au2": -1.2, "Au3": -1.01, "In1": 0.39, "In2": 0.34}, "mean_basin_volumes_Å3": {"Ba": 29.1, "Au": 35.5, "In": 25.5}}, "ground_state": {"method": "r²SCAN", "program": "our DFT code", "energy_above_hull_meV_per_atom": 91, "magnetic_order": "none"}, "run_times": {"this_property": ["Our DFT code, r²SCAN single point with Bader charges (14 atoms, 225 k-points): 49 s on 16 vCPUs (Intel Xeon)."]}}